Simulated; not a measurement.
{"formula": "Na2PbHf3O8", "space_group": "R3m", "property": "spin–orbit splittings at the band edges", "method": {"name": "r²SCAN with spin–orbit coupling", "program": "dft", "known_error": "In our tests on 11 semiconductors with no atom heavier than tellurium, r²SCAN's split-off energies were typically 5% under the measured ones (in Carrier and Wei, arXiv:cond-mat/0403409), while its gaps are usually too narrow, and its spin splittings have had only one test against measurement (Sakano et al., arXiv:1205.3005)."}, "notes": ["The bands, and so the gap, were made self-consistent with spin–orbit coupling, with no atom moved.", "Coordinates of k are in the reciprocal axes of the conventional cell.", "The remaining notes are on the crystal's structure and ground state.", "The gap in r²SCAN is typically 20 to 30% too narrow, by our tests.", "With spin–orbit coupling a gap in r²SCAN is usually too narrow, so it needn't be nearer the real one than the gap without."], "values": {"r²SCAN_gap_without_the_coupling_eV": 3.77, "r²SCAN_gap_with_the_coupling_eV": 3.6, "valence_top_at": "near k = (0.15, 0.02, 1.5)", "conduction_bottom_at": "Γ", "valence_spin_splitting_meV": 9, "conduction_spin_splitting_meV": 0, "conduction_spin_splitting_coefficient_α_eV_Å": "under 0.05"}, "structure": {"cell": {"a": 6.437, "c": 17.432}, "sites": [["Na", "3a", 0, 0, 0], ["Na", "3a", 0, 0, 0.3799], ["Pb", "3a", 0, 0, 0.6211], ["Hf", "9b", 0.169, 0.831, 0.8314], ["O", "3a", 0, 0, 0.2304], ["O", "3a", 0, 0, 0.7755], ["O", "9b", 0.1489, 0.8511, 0.1043], ["O", "9b", 0.1827, 0.8173, 0.5631]], "relaxed_in": "r²SCAN", "starting_structure": "a calculated one from the Alexandria database"}, "ground_state": {"method": "r²SCAN", "program": "dft", "energy_above_hull_meV_per_atom": 85, "magnetic_order": "none"}, "notes_on_the_results": {"notes": ["Without the coupling, the conduction edge at Γ has three levels within 365 meV. With it, the second pair of levels there lies 203 meV higher than the first, and the third 507 meV higher. The closest fit to one threefold level has a split-off energy of 256 meV. That doesn't count as a value, since levels so far apart may be unrelated, and fit by chance.", "Without the coupling, the valence edge isn't a threefold level that lies clear of the other bands, so it gets no split-off energy.", "Spins at the valence edge: the band's two branches lie 9.3 meV apart. The edge lies 0.177 Å⁻¹ from the zone-boundary point k = (0, 0, 1.5), where time reversal makes them meet, and 19 meV higher than the band there. That is more than the splitting, so the edge has been moved by something else, and no linear coefficient describes it. Close to that point the band's branches part by 2αk, with α of 0.05 eV Å across [0 0 1] and next to nothing along it, which doesn't count as the edge's.", "Spins at the conduction edge: the band's two branches lie within 1 meV of each other. Near Γ they have no splitting that is linear in k, or one with a coefficient under 0.05 eV Å. The fit gives about 0.034, which is too small to be resolved here."]}, "run_times": {"this_property": ["r²SCAN+SOC single point with band energies (14 atoms, 4×4×4 k-mesh, with a search for the band edges over many further k-points): 77 s on 16 vCPUs (Intel Xeon)."]}}